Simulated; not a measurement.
{"formula": "Cs2AgVS4", "space_group": "Fddd", "property": "relaxed structure and ground state", "method": {"name": "r²SCAN+rVV10", "program": "dft", "in_general": "The crystal is relaxed with density functional theory in a plane-wave PAW code, using r²SCAN+rVV10, with spin. That is r²SCAN, a meta-GGA functional, with the nonlocal rVV10 term for dispersion forces. DFT starts from a learned potential's guess (PET-MAD or PET-OMat) where that lies near the starting structure, and from the starting structure too where the guess goes far. A few collinear magnetic orders are tried wherever a moment survives, and the relaxation keeps the starting symmetry unless such an order lowers it. All this is at 0 K, for perfectly ordered crystals, without zero-point energy, spin–orbit coupling or a Hubbard U."}, "values": {"volume_Å3_per_atom": 30.31, "density_g_per_cm3": 3.79, "formation_energy_eV_per_atom": -1.164, "cohesive_energy_eV_per_atom": 3.91, "band_gap_eV": 1.61, "least_direct_gap_eV": 1.79, "magnetic_order": "none"}, "structure": {"origin_choice": 2, "cell": {"a": 5.812, "b": 13.916, "c": 23.981}, "sites": [["Cs", "16g", 0.125, 0.125, 0.4448], ["Ag", "8a", 0.125, 0.125, 0.125], ["V", "8b", 0.125, 0.125, 0.625], ["S", "32h", 0.0799, 0.2823, 0.9283]], "relaxed_in": "r²SCAN+rVV10", "starting_structure": "a measured one from the Crystallography Open Database", "before_relaxation": {"space_group": "Fddd", "origin_choice": 2, "cell": {"a": 5.846, "b": 13.943, "c": 24.241}, "sites": [["Cs", "16g", 0.125, 0.125, 0.446], ["Ag", "8a", 0.125, 0.125, 0.125], ["V", "8b", 0.125, 0.125, 0.625], ["S", "32h", 0.0788, 0.2821, 0.9278]]}}, "measured": ["Measured at an unlisted temperature: a = 5.846 Å, b = 13.943 Å and c = 24.241 Å (Tillinski et al., Zeitschrift für anorganische und allgemeine Chemie, 1998; COD 1509287). The relaxed volume is 1.8% smaller. In the measured cell, the relaxed fractional coordinates put every atom within 0.03 Å of its measured place."], "notes_on_the_results": {"notes": ["Relaxed Cs₂AgVS₄: space group Fddd, 16 atoms in the primitive cell, 30.31 Å³ per atom, 3.79 g/cm³", "Neighbours: Cs has 8 S at 3.46 to 3.87 Å. Ag has 4 S at 2.50 Å and 2 V at 2.91 Å [AgS₄ tetrahedron, angles 93 to 118°]. V has 4 S at 2.17 Å and 2 Ag at 2.91 Å [VS₄ tetrahedron, angles 107 to 113°]. S has 1 V at 2.17 Å, 1 Ag at 2.50 Å (V–S–Ag 77°) and 4 Cs at 3.46 to 3.87 Å.", "Formation energy: −1.164 eV per atom, from bcc Cs (space group Im-3m), fcc Ag (space group Fm-3m), bcc V (space group Im-3m) and orthorhombic S₈ (space group Fddd).", "Magnetism: no moments survive from a start with parallel spins.", "Band gap (r²SCAN+rVV10): 1.61 eV, indirect, from a point near k = (0.52, 0, 0.05) to Γ. The least direct gap is 1.79 eV, at a point near k = (0.51, 0, 0.05). Here k is in the reciprocal axes of the conventional cell."]}, "run_times": {"this_calculation": ["r²SCAN+rVV10 single point (16 atoms, 20 k-points, spin-polarised): 25 s on 4 vCPUs (AMD EPYC).", "r²SCAN+rVV10 single point (16 atoms, 80 k-points): 5 s on 16 vCPUs (AMD EPYC).", "r²SCAN+rVV10 relaxation (16 atoms, 20 k-points, 6 steps): 7 s on 16 vCPUs (AMD EPYC).", "r²SCAN+rVV10 single point with band energies, 3 runs (16 atoms, 20 k-points): from 8 s (bands at 29 k-points) to 12 s (bands at 55 k-points) on 16 vCPUs, summing to 31 s.", "Together these used 13 vCPU-minutes."]}}